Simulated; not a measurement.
{"material": "amorphous Mg₀.₉Zr₀.₁O₁.₁ on 4H-SiC", "family": "amorphous insulators on GaN and silicon carbide", "design": {"channel": "4H-SiC", "host": "Mg", "guest": "Zr", "share": 0.1, "nitrogen": 0}, "what": "one cell of amorphous Mg₀.₉Zr₀.₁O₁.₁", "formula": "Mg54Zr6O66", "method": "Quenched from the melt with the learned potential PET-MAD, which also gave the vibrations, and relaxed with its cell in r²SCAN (our DFT code). The gap with vibrations is from one snapshot, so its difference from the gap at rest is noisy. A gap is at Γ. It passes over one filled level for every 20 anions, and up to as many empty ones that are spread over fewer than ten atoms. The optical permittivity is from r²SCAN in VASP.", "check_against_measurements": {"summary": "Barriers for holes were compared with 18 photoemission values from three groups, mostly of simple oxides on GaN. A change of insulator within one group's values was 0.63 eV off, against 1.03 eV for predicting no change, but among the metal oxides alone it was hardly better than predicting no change. Barriers for electrons failed the same check (1.6 eV off, no better than no change), and oxynitrides, the interface's own dipole and the other properties are unchecked.", "properties": {"barrier for holes": {"bar": "missed, with an error in a change of 0.63 eV, where 0.5 was allowed and predicting no change gives 1.03", "least_change_taken_as_resolved": "0.65 eV"}}, "failed": {"barrier for electrons": "an error in a change of 1.63 eV, against a bar of 0.50 and 1.60 for predicting no change"}}, "known_limit": "Against 12 measured cases on GaN and SiC, ten of this method's conduction edges were within about 0.8 eV, as often high as low. MgO's was about 3 eV too low, and that of an oxide of Al and Ti 1.5 eV too high. So a change in the barrier for electrons between insulators was no better than predicting none.", "caveats": ["By our own rule, a cell is partly crystallised if its cations' strongest Bragg peak is over half a perfect crystal's. Glassy ones have 0.15 to 0.4 of it, and some lie between.", "The hybrid's gaps of these glasses can miss those of real films by about 2 eV either way. Silica's is 9.9 eV against a measured 8.9 (Afanas'ev and Stesmans, 2000), and MgO's barriers on GaN are 2.3 eV for holes and 0.1 for electrons, against a measured 1.2 and 2.8 (Supardan and colleagues, 2019)."], "quench_ps": 13.8, "partly_crystallised": false, "density_g_cm3": 3.193, "optical_permittivity_zz": 3.068, "gap_ev": {"r2scan": 3.57, "hse06": 4.539, "dielectric_dependent_pbe0": 5.98, "dielectric_dependent_pbe0_with_vibrations": 5.64}, "cations": {"Mg": {"anions_around": 4.481, "median_bond_angstrom": 2.014}, "Zr": {"anions_around": 6.167, "median_bond_angstrom": 2.101}}, "largest_force_left_ev_angstrom": 0.015, "structure_from_learned_potential": {"lattice_angstrom": [[11.512, 0.0, 0.0], [0.0, 11.512, 0.0], [0.0, 0.0, 11.512]], "sites_fractional": [["Mg", 0.0628, 0.5541, 0.4565], ["O", 0.9218, 0.4619, 0.4172], ["O", 0.8768, 0.701, 0.4813], ["O", 0.5685, 0.0752, 0.9364], ["O", 0.6344, 0.9748, 0.6912], ["Mg", 0.8136, 0.9464, 0.696], ["Zr", 0.2408, 0.1281, 0.6705], ["Mg", 0.8318, 0.5847, 0.3503], ["O", 0.5327, 0.4977, 0.689], ["Mg", 0.1388, 0.2211, 0.3542], ["Mg", 0.9275, 0.3702, 0.2718], ["O", 0.3987, 0.2426, 0.0404], ["O", 0.2273, 0.1301, 0.4772], ["Mg", 0.2091, 0.9607, 0.4725], ["O", 0.2439, 0.4385, 0.9143], ["Mg", 0.5488, 0.249, 0.9456], ["Mg", 0.2471, 0.8434, 0.9741], ["O", 0.9336, 0.238, 0.6356], ["Mg", 0.5842, 0.0112, 0.2318], ["Mg", 0.2828, 0.5705, 0.0186], ["Mg", 0.3075, 0.154, 0.151], ["Mg", 0.6675, 0.1038, 0.8009], ["O", 0.6217, 0.7799, 0.9646], ["Mg", 0.3898, 0.6698, 0.204], ["Mg", 0.0542, 0.1791, 0.1237], ["O", 0.9399, 0.0295, 0.1512], ["O", 0.7163, 0.7221, 0.6998], ["Mg", 0.5899, 0.8228, 0.6433], ["Mg", 0.7268, 0.7595, 0.4348], ["O", 0.1637, 0.1036, 0.229], ["Mg", 0.0881, 0.4004, 0.0073], ["O", 0.2844, 0.8708, 0.3508], ["Zr", 0.5255, 0.528, 0.3633], ["O", 0.0432, 0.9751, 0.4366], ["O", 0.7172, 0.2562, 0.8579], ["O", 0.1479, 0.3807, 0.4391], ["O", 0.7719, 0.4513, 0.7178], ["Mg", 0.3169, 0.8322, 0.7266], ["Mg", 0.9903, 0.3454, 0.5163], ["Zr", 0.6392, 0.7721, 0.1474], ["Mg", 0.673, 0.9494, 0.9673], ["O", 0.383, 0.868, 0.8758], ["Zr", 0.3924, 0.1672, 0.4081], ["Mg", 0.298, 0.272, 0.9071], ["Mg", 0.8852, 0.5989, 0.061], ["O", 0.6097, 0.8625, 0.4794], ["O", 0.2678, 0.7352, 0.104], ["O", 0.8393, 0.5096, 0.1957], ["O", 0.8032, 0.0319, 0.5476], ["O", 0.025, 0.8086, 0.2511], ["O", 0.3679, 0.2468, 0.5891], ["O", 0.1737, 0.2906, 0.6972], ["Mg", 0.0878, 0.9071, 0.7419], ["Mg", 0.4389, 0.3615, 0.1553], ["O", 0.1251, 0.2142, 0.9725], ["O", 0.4284, 0.0759, 0.2514], ["O", 0.921, 0.66, 0.8111], ["O", 0.3196, 0.2828, 0.2854], ["Mg", 0.1493, 0.4397, 0.7692], ["O", 0.1345, 0.7154, 0.5186], ["Mg", 0.4865, 0.7401, 0.8613], ["O", 0.9648, 0.2095, 0.3793], ["Mg", 0.7157, 0.4192, 0.8852], ["Mg", 0.8458, 0.1227, 0.2707], ["Mg", 0.2599, 0.3832, 0.5641], ["O", 0.4337, 0.5978, 0.9307], ["Mg", 0.6578, 0.2541, 0.3305], ["Mg", 0.8763, 0.8505, 0.1867], ["O", 0.0633, 0.5961, 0.0344], ["Mg", 0.9243, 0.9476, 0.9821], ["O", 0.2332, 0.9466, 0.6397], ["O", 0.689, 0.0847, 0.3424], ["O", 0.7625, 0.7447, 0.2685], ["O", 0.4522, 0.3165, 0.8045], ["O", 0.4981, 0.8483, 0.2231], ["O", 0.3435, 0.5037, 0.1702], ["O", 0.0891, 0.0795, 0.7591], ["Mg", 0.2111, 0.433, 0.2711], ["O", 0.1554, 0.5917, 0.31], ["Mg", 0.7866, 0.2831, 0.7006], ["Mg", 0.4118, 0.0246, 0.9297], ["Mg", 0.4179, 0.592, 0.5978], ["Mg", 0.2387, 0.7124, 0.3911], ["O", 0.0448, 0.5152, 0.6397], ["O", 0.8036, 0.9832, 0.865], ["O", 0.6611, 0.5876, 0.4532], ["Mg", 0.57, 0.5562, 0.0189], ["Mg", 0.8848, 0.7118, 0.6538], ["O", 0.4515, 0.0171, 0.4832], ["Mg", 0.3964, 0.4814, 0.8138], ["O", 0.0822, 0.9042, 0.931], ["O", 0.2829, 0.5214, 0.6765], ["Mg", 0.6791, 0.5647, 0.6362], ["O", 0.4109, 0.6697, 0.3866], ["O", 0.4378, 0.4503, 0.4909], ["O", 0.2888, 0.9986, 0.0496], ["Mg", 0.1545, 0.6441, 0.6663], ["Mg", 0.9259, 0.5003, 0.7604], ["O", 0.7387, 0.5666, 0.9679], ["Mg", 0.3367, 0.9283, 0.199], ["O", 0.5745, 0.3892, 0.2681], ["O", 0.1761, 0.7502, 0.7955], ["Mg", 0.0687, 0.9705, 0.2668], ["O", 0.0033, 0.3916, 0.8577], ["Zr", 0.6335, 0.0567, 0.5231], ["Mg", 0.9515, 0.101, 0.5162], ["Zr", 0.5147, 0.3237, 0.6365], ["Mg", 0.9992, 0.82, 0.4805], ["Mg", 0.1672, 0.0598, 0.9222], ["Mg", 0.1112, 0.685, 0.1766], ["O", 0.5554, 0.6175, 0.1826], ["Mg", 0.0284, 0.2362, 0.7849], ["O", 0.7036, 0.9378, 0.1341], ["O", 0.5518, 0.2305, 0.4589], ["Mg", 0.039, 0.7242, 0.9117], ["Mg", 0.7702, 0.7129, 0.8807], ["O", 0.8725, 0.7782, 0.0267], ["O", 0.3109, 0.1146, 0.8288], ["O", 0.5956, 0.3918, 0.0273], ["Mg", 0.454, 0.8559, 0.4044], ["O", 0.4494, 0.7389, 0.68], ["O", 0.0739, 0.3458, 0.178], ["O", 0.788, 0.2734, 0.2228], ["O", 0.9543, 0.8624, 0.653], ["O", 0.6436, 0.2019, 0.65], ["Mg", 0.7119, 0.4054, 0.1521]]}, "structure_after_r2scan": {"lattice_angstrom": [[11.661, -0.095, 0.086], [-0.095, 11.757, -0.019], [0.086, -0.019, 11.064]], "sites_fractional": [["Mg", 0.0356, 0.5831, 0.461], ["O", 0.9236, 0.4602, 0.4198], ["O", 0.8841, 0.692, 0.4749], ["O", 0.5652, 0.0771, 0.9387], ["O", 0.6408, 0.9751, 0.6942], ["Mg", 0.8189, 0.959, 0.6936], ["Zr", 0.2389, 0.1266, 0.6689], ["Mg", 0.8216, 0.5693, 0.3488], ["O", 0.5365, 0.4957, 0.6899], ["Mg", 0.1447, 0.2166, 0.3566], ["Mg", 0.9272, 0.3642, 0.2738], ["O", 0.3891, 0.2424, 0.0364], ["O", 0.2338, 0.1189, 0.4729], ["Mg", 0.2064, 0.954, 0.4712], ["O", 0.2427, 0.4441, 0.9261], ["Mg", 0.5384, 0.2484, 0.9429], ["Mg", 0.2442, 0.8359, 0.9692], ["O", 0.9427, 0.248, 0.6387], ["Mg", 0.5805, 0.0024, 0.2351], ["Mg", 0.2948, 0.5708, 0.0306], ["Mg", 0.3078, 0.1446, 0.1489], ["Mg", 0.674, 0.1108, 0.8055], ["O", 0.6234, 0.7828, 0.9544], ["Mg", 0.3954, 0.6824, 0.2157], ["Mg", 0.0567, 0.1973, 0.1241], ["O", 0.9308, 0.0186, 0.1516], ["O", 0.7161, 0.7171, 0.6919], ["Mg", 0.5966, 0.8245, 0.6441], ["Mg", 0.728, 0.7474, 0.4343], ["O", 0.1581, 0.1084, 0.2202], ["Mg", 0.0815, 0.4317, 0.016], ["O", 0.2914, 0.8603, 0.3568], ["Zr", 0.5211, 0.5215, 0.3535], ["O", 0.0449, 0.9818, 0.4396], ["O", 0.7175, 0.2634, 0.8613], ["O", 0.1567, 0.3659, 0.443], ["O", 0.7754, 0.4515, 0.7103], ["Mg", 0.3197, 0.8307, 0.7238], ["Mg", 0.007, 0.3656, 0.5308], ["Zr", 0.6428, 0.7704, 0.1419], ["Mg", 0.6684, 0.9511, 0.9614], ["O", 0.387, 0.8644, 0.877], ["Zr", 0.3967, 0.1608, 0.4071], ["Mg", 0.2858, 0.2719, 0.9008], ["Mg", 0.8766, 0.6032, 0.0624], ["O", 0.6202, 0.8599, 0.473], ["O", 0.269, 0.7303, 0.1085], ["O", 0.837, 0.4988, 0.1904], ["O", 0.8073, 0.0484, 0.5459], ["O", 0.0227, 0.8139, 0.2629], ["O", 0.3696, 0.2428, 0.5866], ["O", 0.1872, 0.2916, 0.7154], ["Mg", 0.0867, 0.9086, 0.7339], ["Mg", 0.4301, 0.3555, 0.1581], ["O", 0.1172, 0.2064, 0.9627], ["O", 0.4278, 0.0676, 0.2453], ["O", 0.9195, 0.658, 0.8092], ["O", 0.325, 0.2734, 0.2859], ["Mg", 0.1515, 0.4413, 0.7736], ["O", 0.1265, 0.7271, 0.5279], ["Mg", 0.4853, 0.738, 0.8605], ["O", 0.9687, 0.2046, 0.3609], ["Mg", 0.6991, 0.4245, 0.8739], ["Mg", 0.8421, 0.1205, 0.2644], ["Mg", 0.2715, 0.3825, 0.5641], ["O", 0.4365, 0.5973, 0.9334], ["Mg", 0.6559, 0.2506, 0.3211], ["Mg", 0.877, 0.8485, 0.1879], ["O", 0.051, 0.6061, 0.0417], ["Mg", 0.921, 0.953, 0.9797], ["O", 0.2368, 0.9451, 0.6428], ["O", 0.6861, 0.0857, 0.3372], ["O", 0.7661, 0.7352, 0.2608], ["O", 0.4471, 0.3175, 0.8018], ["O", 0.4964, 0.8402, 0.2227], ["O", 0.3544, 0.5061, 0.1915], ["O", 0.085, 0.0803, 0.7476], ["Mg", 0.2066, 0.4372, 0.2837], ["O", 0.151, 0.5939, 0.321], ["Mg", 0.7912, 0.2857, 0.6975], ["Mg", 0.4106, 0.0206, 0.9268], ["Mg", 0.424, 0.5927, 0.593], ["Mg", 0.242, 0.7073, 0.4061], ["O", 0.0503, 0.5133, 0.638], ["O", 0.804, 0.9989, 0.8667], ["O", 0.6614, 0.5797, 0.4449], ["Mg", 0.5658, 0.5517, 0.0252], ["Mg", 0.8833, 0.7171, 0.6524], ["O", 0.4628, 0.0138, 0.4829], ["Mg", 0.397, 0.4798, 0.8152], ["O", 0.0773, 0.9055, 0.9281], ["O", 0.2855, 0.5247, 0.6775], ["Mg", 0.681, 0.561, 0.6305], ["O", 0.4117, 0.665, 0.405], ["O", 0.4367, 0.4442, 0.4901], ["O", 0.285, 0.9901, 0.0498], ["Mg", 0.1578, 0.643, 0.6713], ["Mg", 0.9262, 0.5004, 0.7619], ["O", 0.7303, 0.5683, 0.9675], ["Mg", 0.3413, 0.9207, 0.1991], ["O", 0.5766, 0.3856, 0.2623], ["O", 0.1793, 0.7492, 0.8038], ["Mg", 0.0602, 0.9805, 0.262], ["O", 0.0056, 0.3984, 0.8635], ["Zr", 0.6369, 0.0601, 0.5233], ["Mg", 0.9566, 0.1127, 0.5146], ["Zr", 0.5158, 0.3221, 0.6319], ["Mg", 0.9971, 0.8255, 0.4658], ["Mg", 0.166, 0.0543, 0.9265], ["Mg", 0.1094, 0.6901, 0.186], ["O", 0.5545, 0.6218, 0.1871], ["Mg", 0.0344, 0.2375, 0.7979], ["O", 0.6986, 0.9326, 0.1344], ["O", 0.553, 0.2292, 0.4556], ["Mg", 0.0301, 0.7308, 0.9148], ["Mg", 0.7664, 0.7099, 0.8755], ["O", 0.8689, 0.7801, 0.021], ["O", 0.3091, 0.1092, 0.8295], ["O", 0.5866, 0.3919, 0.0208], ["Mg", 0.4586, 0.8504, 0.4148], ["O", 0.453, 0.7405, 0.6743], ["O", 0.0777, 0.3582, 0.1776], ["O", 0.7887, 0.2693, 0.2144], ["O", 0.9476, 0.8655, 0.6513], ["O", 0.6447, 0.204, 0.6506], ["Mg", 0.7145, 0.3959, 0.1384]]}, "run_times": ["r²SCAN and HSE06 on the channel's crystal in our DFT code (8 atoms): 8 s on 16 vCPUs (Intel Xeon).", "melt, quench and vibrations of the glass with PET-MAD, 6 runs (126 atoms): 2,578 to 4,205 s each on 4 vCPUs (AMD EPYC).", "r²SCAN relaxation of the glass in our DFT code, 6 runs (126 atoms): 123 to 286 s each on 16 vCPUs (AMD EPYC, Intel Xeon).", "levels of the glass in our DFT code, once with HSE06 and twice with dielectric-dependent PBE0, 6 runs (126 atoms): 261 to 493 s each on 16 vCPUs (AMD EPYC, Intel Xeon).", "melt and quench of the insulator on the channel with PET-MAD, 10 runs (298 atoms): 1,507 to 1,904 s each on 16 vCPUs (AMD EPYC).", "r²SCAN relaxation of the stack in our DFT code, 10 runs (394 atoms): 179 to 735 s each on 16 vCPUs (AMD EPYC, Intel Xeon)."]}